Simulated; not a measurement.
{"property": "adsorption energy", "adsorbate": "CH3", "adsorbate_name": "methyl radical", "adsorbate_formula": "CH3", "surface": "α-cristobalite SiO₂(101) with 4.9 single silanols per nm²", "series": ["Adsorption of CHx on α-cristobalite SiO₂(101) with 4.9 single silanols per nm², changing the number of H", "Adsorption of the radicals CH3, NH2, OH and F on α-cristobalite SiO₂(101) with 4.9 single silanols per nm², changing the element", "Adsorption of CH3 on hydroxylated crystalline oxides, changing the oxide", "Adsorption of CH3 on hydroxylated SiO₂, changing its form and face", "Adsorption of CH3 on the metals, nitrides and oxides that meet in selective deposition, changing the surface"], "definition": "The energy of the slab with one adsorbate, less those of the relaxed clean slab and the free adsorbate, so that a negative one means binding. It has no zero-point, thermal or spin–orbit term.", "method": "Plane-wave PAW DFT, with a dipole correction and Gaussian smearing of 0.01 eV, extrapolated to none. r²SCAN+rVV10 relaxed the slabs at a cutoff of 570 eV with the Γ point. rev-vdW-DF2, RPBE-D3, HSE06-D3 and ωB97M-V are self-consistent single points on those structures, at 510 eV (570 for ωB97M-V). D3 is the dftd3 library's, with zero damping for RPBE and Becke–Johnson damping for HSE06. The free adsorbate is in a box, at Γ. The DFT code's cutoffs are the middle of a smooth edge, and its single points have its search for lower electronic states. Its runs with the adsorbate are spin-polarised, with the total moment held.", "slab": "The slab was cut from the bulk crystal, with two sheets of tetrahedra. Its lowest layers are held at the bulk's places, and their cut bonds are capped with H. Its top was annealed with the learned potential PET-MAD-S 1.6, and r²SCAN+rVV10 then chose among several forms. Its cell has 64 O, 32 Si and 16 H, and one adsorbate on one side, which is 0.61 per nm².", "search": "The learned potential PET-MAD with D3 proposed poses from 80 starts and 48 further moves. DFT took a few steps in 11 trials, and went on to relax 3. The search was for the whole molecule, and didn't look for its reactions, whose products may lie much lower. Starts were put in contact, so a barrier may lie between the gas and a structure here.", "known_errors": "Against 14 measured energies of small molecules on hydroxylated silica, r²SCAN+rVV10 failed our check. It missed them by 0.51 eV on average (95% of their mean), mostly binding too strongly, and changes between like cases by 0.30 eV (326%). The other methods' errors in the energies were 83% in rev-vdW-DF2, 78% in RPBE-D3, 101% in HSE06-D3 and 93% in ωB97M-V. All but one of those cases set a powder against the best site of a small patch of glass, which has deep hollows and strained Si. They leave out additions across a Si–O bond, by a rule made after the first results. On quartz, the one crystal, r²SCAN+rVV10's error was 5%. None of those adsorbates was a radical or a reactive fragment. In 76 adsorptions of molecules on silicon and, less often, its oxide and nitride, mostly weak ones, the mean differences from our values corrected to CCSD(T) were 8% (0.05 eV) for r²SCAN+rVV10, 10% for rev-vdW-DF2, 12% for ωB97M-V, 15% for RPBE-D3 and 17% for HSE06-D3. In 70 random cases, two searches that were at least as thorough as this one differed by over 0.05 eV in five (by up to 1.2 eV, or about 50%), and in a sixth only one of them found a minimum with the molecule whole. So a lower structure is missed in a few per cent or more. In 25 cases, 1.3 to 2 times the area moved the energy by 0.02 eV on average (1%), and 0.19 at most. In 27 cases on nine crystalline faces, a slab half as thick again moved it by 0.01 eV on average (1%) and 0.08 at most, but on rutile TiO₂(110) the thickness moved it by up to 0.3 eV (12%).", "adsorption_energy_eV": {"r²SCAN+rVV10": -0.23, "rev-vdW-DF2": -0.22, "RPBE-D3": -0.22, "HSE06-D3": -0.25, "ωB97M-V": -0.22}, "agreement": "The 5 functionals agree on the sign. They span 0.03 eV, or 13% of r²SCAN+rVV10's value.", "in_r²SCAN+rVV10": {"geometry": {"about": "A bond here is a distance within 0.4 Å of the sum of two covalent radii, or 0.3 Å with H.", "binding": "No atom of it is within bonding distance of the surface, and it has no ordinary hydrogen bond.", "pair_that_comes_nearest_to_a_bond_ang": {"adsorbate C to surface H": 2.2}, "height_of_its_lowest_C_over_the_outermost_O_ang": 1.39, "its_most_changed_bonds_free_and_adsorbed_ang": {"C–H": [[1.078, 1.081], [1.078, 1.08], [1.078, 1.08]]}, "largest_move_in_the_slab_but_for_H_ang": {"O": 0.17}, "shortest_distance_to_its_periodic_images_ang": 11.18}, "parts_of_the_energy_eV": {"straining_the_slab": 0.04, "straining_the_adsorbate": 0.01, "joining_the_two_in_those_shapes": -0.28}, "rVV10's_term_within_the_whole_eV": -0.08, "bader_charges_e": {"net_on_the_adsorbate's_atoms": 0.03}, "dipole_of_the_free_adsorbate_debye": 0.0, "shift_of_the_vacuum_level_on_adsorption_eV": -0.15, "moments_muB": {"free_adsorbate": 1.0, "clean_slab": 0.0, "slab_with_the_adsorbate": 1.0, "of_which_on_the_adsorbate_by_hirshfeld": 0.91}, "vibrations": {"about": "Harmonic and unscaled. The slab is fixed. Modes against the surface are rough, and those under 100 cm⁻¹ aren't listed.", "free_per_cm": [3295, 3294, 3111, 1401, 1401, 552], "adsorbed_per_cm": [3281, 3273, 3091, 1406, 1396, 675, 232, 204, 116, 106], "change_of_zero_point_energy_on_adsorption_eV": 0.05}, "other_relaxed_structures": [{"binding": "No atom of it is within bonding distance of the surface, and it has no ordinary hydrogen bond.", "energy_from_the_same_zero_eV": -0.14}], "structure": {"about": "In Å, from the slab's nearest atom, with z along the outward normal.", "cell_ang": [[12.857, 0.0, 0.0], [-2.052, 12.692, 0.0], [0.0, 0.0, 25.0]], "adsorbate": ["C 2.04 0.02 0.83", "H 2.39 0.53 -0.06", "H 2.23 -1.04 0.94", "H 1.66 0.59 1.66"], "nearest_atoms_of_the_slab": ["H 0.00 0.00 0.00", "O 2.96 -2.99 -0.58", "O 0.83 2.01 -1.89", "O 1.97 -1.36 -2.33", "H 0.58 -3.19 -0.52", "O -0.75 0.34 -0.51", "O 3.36 2.13 -2.55", "O 4.55 -1.23 -1.89", "Si 3.29 -2.23 -1.99", "H 3.29 -3.89 -0.48", "Si -0.43 0.99 -1.96", "Si 1.90 2.75 -2.85", "O -0.33 -3.29 -0.83"]}}, "orbital_levels_from_the_vacuum_eV": {"about": "A thin slab's edges differ from a thick crystal's, and may be those of either face. An empty level within 1.2 eV of the vacuum is left out.", "r²SCAN+rVV10": {"clean_slab_over_the_whole_zone": {"highest_filled": -8.31, "lowest_empty": -1.59}, "free_adsorbate": {"highest_filled": -5.86, "lowest_empty": -2.01}, "with_the_adsorbate_on_the_mesh": {"highest_filled": -6.51, "lowest_empty": -2.99, "shares_of_those_on_the_adsorbate": [0.88, 0.8]}}, "HSE06": {"clean_slab_over_the_whole_zone": {"highest_filled": -9.17, "lowest_empty": -1.4}, "free_adsorbate": {"highest_filled": -6.41, "lowest_empty": -2.01}, "with_the_adsorbate_on_the_mesh": {"highest_filled": -7.01, "lowest_empty": -2.8, "shares_of_those_on_the_adsorbate": [0.88, 0.8]}}}, "runs_below": "They are those on the slab with its adsorbate, and any that ran out of memory. The references' had like inputs, and are left out with their warnings. The first steps were stopped after six on purpose, which the DFT code can call a failure.", "run_times": ["search for poses with the learned potential PET-MAD-S 1.6.0 and D3 (116 atoms): 1,033 s on 16 vCPUs (AMD EPYC).", "r²SCAN+rVV10 first steps from several poses in the DFT code, 3 runs (116 atoms): 267 to 563 s each on 8 vCPUs (AMD EPYC).", "r²SCAN+rVV10 relaxation, 3 runs (116 atoms): 493 to 683 s each on 8 vCPUs (AMD EPYC, Intel Xeon).", "r²SCAN+rVV10 forces at displaced structures, for vibrations, in the DFT code (116 atoms): 1,461 s on 8 vCPUs (AMD EPYC).", "r²SCAN+rVV10 single point, 2 runs (116 atoms): 246 to 292 s each on 8 vCPUs (AMD EPYC, Intel Xeon).", "rev-vdW-DF2 and RPBE single points (116 atoms): 160 s on 8 vCPUs (AMD EPYC).", "HSE06 single point (116 atoms): 25 s on one H200.", "ωB97M-V single point (116 atoms): 42 s on one H200."]}